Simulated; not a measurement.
{"formula": "RbCaCoCl5", "space_group": "C2/c", "property": "Bader charges", "method": {"name": "r²SCAN+U+rVV10 (U = 2.3 eV on Co), with Bader's analysis of the density", "program": "our DFT code", "known_error": "In our tests on over 100 crystals, our DFT code's and VASP's mean charges of an element differed by 0.01 e in the median, and by about 0.3 e at most, in perchlorates, where our DFT code's match a calculation with all the electrons."}, "notes": ["Sites are numbered by element in the order of the structure's list, and are given only where an element's atoms differ by 0.05 e or more.", "A Bader charge is not an oxidation state: in a salt it's usually smaller, and in an alloy it also counts how the atoms share the space.", "Our own script averages the atoms' charges, and gives any maximum of the density on a bond between two like atoms of a non-metal or metalloid to those atoms.", "The remaining notes are on the crystal's structure and ground state.", "In our tests on five chlorides and bromides, the gap in r²SCAN with a U was up to 1.5 eV too narrow.", "r²SCAN+U+rVV10 can choose the wrong magnetic order, or give one to a crystal that really has none."], "caution": "The crystal's structure or ground state is in some doubt; see the notes after the results.", "values": {"mean_charges_e": {"Rb": 0.88, "Ca": 1.6, "Co": 1.25, "Cl": -0.75}, "charges_of_unlike_sites_e": {"Cl1": -0.8, "Cl2": -0.73, "Cl3": -0.73}, "mean_basin_volumes_Å3": {"Rb": 28.6, "Ca": 13.1, "Co": 13.1, "Cl": 35.2}}, "structure": {"cell": {"a": 8.847, "b": 11.954, "c": 9.573, "beta": 112.72}, "sites": [["Rb", "4e", 0, 0.3494, 0.25], ["Ca", "4a", 0, 0, 0], ["Co", "4e", 0, 0.685, 0.25], ["Cl", "4e", 0, 0.0866, 0.25], ["Cl", "8f", 0.1154, 0.2089, 0.6195], ["Cl", "8f", 0.1806, 0.4249, 0.9369]], "relaxed_in": "r²SCAN+U+rVV10 (U = 2.3 eV on Co)", "starting_structure": "a calculated one from the Alexandria database"}, "ground_state": {"method": "r²SCAN+U+rVV10", "program": "our DFT code", "energy_above_hull_meV_per_atom": 41, "magnetic_order": "ferromagnetic", "kind_of_order_is_decided_in_this_method": false}, "notes_on_the_results": {"notes": ["The remaining notes are on the crystal's structure and ground state.", "The magnetic order is undecided, since the lowest states are too close to rank with confidence.", "The gap depends on the order: in r²SCAN+U+rVV10 and on the same k-points, another state, with opposed spins and no net moment, has a gap that is 0.08 eV wider."]}, "run_times": {"this_property": ["Our DFT code, r²SCAN+U+rVV10 single point with Bader charges (16 atoms, 100 k-points, spin-polarised): 2.0 min on 16 vCPUs (Intel Xeon)."]}}